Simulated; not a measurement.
{"formula": "AgMo2O2(PO4)(P2O7)", "space_group": "P2_1/c", "property": "refractive index and optical absorption", "method": {"name": "r²SCAN+U by independent particles, moved to HSE06's gap, without excitons, local fields, phonons or spin–orbit coupling", "program": "dft", "known_error": "We have no test on magnets, and in our tests on 54 other crystals with direct gaps over 1.2 eV, it missed the refractive index measured below the gap by 3% on average."}, "notes": ["In a magnet one shift for all transitions is crude, and those within an ion's own shell, which colour many such crystals, are missing.", "The onsets share the error of HSE06's gap. In our one test on a magnet of a 4d or 5d metal HSE06's gap was about 2 eV wider than the measured one, and in 44 magnetic insulators of 3d metals it missed by 0.7 eV on average.", "The remaining notes are on the crystal's structure and ground state.", "The gap in r²SCAN+U may be too narrow, but a U on Mo or W can also open a gap in a crystal that is really a metal.", "r²SCAN+U can choose the wrong magnetic order, or give one to a crystal that really has none.", "A U can give moments to a compound with one d electron that really has none, as it does the metal SrVO₃, and VO₂, whose ions really pair."], "caution": "Some of these results are doubtful; see the notes after them.", "values": {"refractive_index_at_long_wavelengths": 1.88, "electronic_permittivity": 3.53, "refractive_index_at_589_nm": 1.93, "refractive_index_at_589_nm_by_polarisation": {"at 4° from a": 1.86, "nearly perpendicular to the ab plane": 1.96, "along b": 1.97}, "birefringence_at_long_wavelengths": 0.1, "birefringence_at_589_nm": 0.115, "abbe_number": 19, "onset_of_direct_absorption_at_1_per_μm_eV": 3.16, "onset_above_band_gap_eV": 0.32, "onset_of_direct_absorption_at_10_per_μm_eV": 4.08, "direct_absorption_at_589_nm_per_μm": 0, "efficiency_of_an_ideal_solar_cell_0.5_μm_thick_by_direct_absorption_percent": 2.9}, "structure": {"cell": {"a": 6.398, "b": 22.348, "c": 8.688, "beta": 126.24}, "sites": [["Ag", "4e", 0.0406, 0.1303, 0.2008], ["Mo", "4e", 0.255, 0.7091, 0.0376], ["Mo", "4e", 0.4464, 0.0635, 0.7201], ["P", "4e", 0.0209, 0.0993, 0.799], ["P", "4e", 0.3557, 0.2041, 0.5863], ["P", "4e", 0.4674, 0.5831, 0.3462], ["O", "4e", 0.0608, 0.21, 0.4599], ["O", "4e", 0.0596, 0.6602, 0.7935], ["O", "4e", 0.1341, 0.0581, 0.7264], ["O", "4e", 0.1861, 0.5666, 0.7002], ["O", "4e", 0.1925, 0.7224, 0.4424], ["O", "4e", 0.2464, 0.1132, 0.0192], ["O", "4e", 0.2799, 0.06, 0.4826], ["O", "4e", 0.3159, 0.6243, 0.1774], ["O", "4e", 0.3635, 0.5783, 0.4642], ["O", "4e", 0.4204, 0.1894, 0.4438], ["O", "4e", 0.445, 0.1534, 0.7317], ["O", "4e", 0.484, 0.0231, 0.2092], ["O", "4e", 0.4932, 0.2381, 0.1903]], "relaxed_in": "r²SCAN+U (U = 2.7 eV on Mo)", "starting_structure": "a measured one from the Crystallography Open Database"}, "ground_state": {"method": "r²SCAN+U", "program": "dft", "energy_above_hull_meV_per_atom": 0, "magnetic_order": "ferrimagnetic"}, "notes_on_the_results": {"notes": ["Every transition is moved up by 0.58 eV, which makes the least direct gap 3.02 eV, as in HSE06. The band gap in HSE06 is 2.84 eV, and without a phonon or the flip of a spin nothing is absorbed between the two.", "The transition across r²SCAN+U's least direct gap, at Γ, is forbidden or nearly so: its Kane energy 2|p|²/m is under 0.01 eV. The first transition at that point whose mean Kane energy is 1 eV or more lies 2.02 eV higher.", "Some polarisation reaches 1 per μm at 3.11 eV, and at 3.21 eV all of them do, a spread of 0.10 eV. The first polarisation lies nearly perpendicular to the bc plane and the last along b, 90° apart.", "Up to 10 eV, the mean ε₂, smoothed, has 5 peaks, of which the lowest in energy and the most prominent are 0.49 at 3.5 eV, 2.6 at 5.7 eV, 2.6 at 6.2 eV and 2.5 at 8.3 eV.", "Sunlight (AM1.5G) offers 2.8 mA/cm² above the band gap of 2.84 eV, of which a film 500 nm thick on a mirror, with no reflection at its front, absorbs 1.2 by direct transitions. With only the radiative loss of a perfect absorber with that gap, a film's efficiency would be 2.9%.", "HSE06 can hold up moments and open a false gap in a compound of a 4d or 5d metal that is really a metal, as many ruthenates and molybdates are.", "The remaining notes are on the crystal's structure and ground state.", "Its opposed Mo moments are equal, as in an antiferromagnet, and it counts as ferrimagnetic only because no symmetry relates their sites."]}, "run_times": {"this_property": ["HSE06 single point with band energies (76 atoms, 6 k-points, bands at 2 k-points, spin-polarised): 2.3 min on 32 vCPUs (AMD EPYC).", "r²SCAN+U single point with independent-particle optics (76 atoms, 40 k-points, 257 empty bands, spin-polarised): 46 min on 32 vCPUs (AMD EPYC).", "r²SCAN+U single point with independent-particle optics (76 atoms, 40 k-points, 1 k-point for the optics, 145 empty bands, spin-polarised): 8.8 min on 16 vCPUs (AMD EPYC).", "Together these used 28 vCPU-hours."]}}